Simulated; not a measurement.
{"formula": "Cr3PtB3", "space_group": "Cmcm", "property": "orbital make-up of the electronic states", "method": {"name": "r²SCAN, with Löwdin's projections of the states", "program": "our DFT code", "known_error": "In our tests on 61 crystals, our DFT code and VASP agreed within 0.05 eV on a centre and 1 point on a share nine times in ten, but another choice of orbitals often changes a share by 10 to 60% of itself, and typically moves a centre by 0.1 eV, or by 0.3 for an early metal's d and 0.7 for a metal's p."}, "notes": ["Our DFT code projects the states on free atoms' orbitals, made orthogonal by Löwdin's method, and our own script averages over energy, so counts and shares are approximate.", "A shell's centre is the mean energy of the middle 80% of its filled states, over all its element's atoms, and its marks are the means around their 10% and 90% points. Its count includes its share of the bonds, so a formally empty shell has one too.", "Energies are from the Fermi level, and states are counted down to −12 eV, or −17 for Cr 3d and B 2p. A shell may have gaps between its marks, so its centre is a mean and needn't be a level. Weight in a distant band can pull a mark far out, and the centre too.", "Densities of states are of both spins, and are converged to about 5%, except beside narrow peaks and in dips. Those at the Fermi level are averaged over about 0.1 eV, so beside a steep edge they take in its tail.", "The rest of the states lies in shells that aren't named, such as most elements' outer s, or in no orbital, as between the atoms. Most metals' empty p shells aren't projected on, so their neighbours' counts and shares take in part of that weight.", "These states are calculated without spin–orbit coupling, which would split Pt 5d.", "The remaining notes are on the crystal's structure and ground state.", "r²SCAN puts the magnetic metals Cr, Fe and Co too low in energy beside many of their compounds, so one that has been made can seem unstable, most of all where that element is among its competing phases.", "r²SCAN can give a metal moments that are too large, or that the real one lacks, and can choose the wrong order."], "values": {"filled_shells": {"Cr 3d": {"electrons_per_atom": 5.0, "centre_eV": -2.32, "lower_mark_eV": -5.8, "upper_mark_eV": -0.5}, "Pt 5d": {"electrons_per_atom": 8.7, "centre_eV": -4.94, "lower_mark_eV": -7.4, "upper_mark_eV": -1.8}, "B 2p": {"electrons_per_atom": 2.6, "centre_eV": -4.83, "lower_mark_eV": -8.8, "upper_mark_eV": -1.6}}, "states_at_the_fermi_level_per_eV_per_atom": 0.32, "mean_states_per_eV_per_atom_in_ranges_from_the_fermi_level": {"−1.5 to 0 eV": 0.65, "−0.3 to 0 eV": 0.35, "0 to 0.3 eV": 0.35, "0 to 1.5 eV": 0.48}, "shares_at_the_fermi_level_percent": {"Cr 3d": 71, "B 2p": 17, "Pt 5d": 6, "the rest": 6}, "states_at_the_fermi_level_per_eV_per_atom_of_its_element": {"Cr 3d": 0.53, "Pt 5d": 0.13, "B 2p": 0.13}}, "structure": {"cell": {"a": 3.21, "b": 8.251, "c": 10.809}, "sites": [["Cr", "4c", 0, -0.0001, 0.25], ["Cr", "8f", 0, 0.2888, 0.1186], ["Pt", "4a", 0, 0, 0], ["B", "4c", 0, 0.7109, 0.25], ["B", "8f", 0, 0.4069, 0.6164]], "relaxed_in": "r²SCAN", "starting_structure": "a guess, made by putting other elements into a known structure and scaling its cell"}, "ground_state": {"method": "r²SCAN", "program": "our DFT code", "energy_above_hull_meV_per_atom": 122, "magnetic_order": "antiferromagnetic"}, "notes_on_the_results": {"notes": ["Within 1.5 eV of the Fermi level the density of states, per eV and atom and averaged over about 0.1 eV, is highest (0.93) at −0.50 eV. Within 1.5 eV of the Fermi level it is lowest (0.32) at −0.15 eV."]}, "run_times": {"this_property": ["Our DFT code, r²SCAN single point with density of states (14 atoms, 576 k-points, 2,904-point k-mesh for the density of states, spin-polarised): 3.1 min on 16 vCPUs (AMD EPYC)."]}}